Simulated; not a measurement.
{"formula": "Ca2CuAu2", "space_group": "Immm", "property": "Bader charges", "method": {"name": "r²SCAN, with Bader's analysis of the density", "program": "our DFT code", "known_error": "In our tests on over 100 crystals, our DFT code's and VASP's mean charges of an element differed by 0.01 e in the median, and by about 0.3 e at most, in perchlorates, where our DFT code's match a calculation with all the electrons."}, "notes": ["A Bader charge is not an oxidation state: in a salt it's usually smaller, and in an alloy it also counts how the atoms share the space.", "Our own script averages the atoms' charges, and gives any maximum of the density on a bond between two like atoms of a non-metal or metalloid to those atoms.", "Electrons between the atoms, as in an electride, count as an atom's unless the density has a maximum there.", "The values leave out spin–orbit coupling."], "structure": {"cell": {"a": 4.17, "b": 6.135, "c": 8.668}, "sites": [["Ca", "4i", 0, 0, 0.2971], ["Cu", "2b", 0, 0.5, 0.5], ["Au", "4g", 0, 0.2626, 0]], "relaxed_in": "r²SCAN", "starting_structure": "a calculated one from the Alexandria database"}, "values": {"mean_charges_e": {"Ca": 1.39, "Cu": -0.25, "Au": -1.27}, "mean_basin_volumes_Å3": {"Ca": 14.3, "Cu": 20.3, "Au": 30.9}}, "ground_state": {"method": "r²SCAN", "program": "our DFT code", "energy_above_hull_meV_per_atom": 82, "magnetic_order": "none"}, "run_times": {"this_property": ["Our DFT code, r²SCAN single point with Bader charges (5 atoms, 768 k-points): 21 s on 4 vCPUs (AMD EPYC)."]}}